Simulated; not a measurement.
{"formula": "SrPdTe", "space_group": "P6_3/mmc", "property": "refractive index and optical absorption", "method": {"name": "r²SCAN with spin–orbit coupling, by independent particles, with the shift that would give HSE06's gap without the coupling, and without excitons, local fields or phonons", "program": "dft"}, "notes": ["Optical spectrum by independent particles, in the DFT code with r²SCAN and spin–orbit coupling, on the structure that r²SCAN+rVV10 relaxed, without excitons, local fields or phonons. Each transition is smeared by 0.1 eV, which limits how well an onset is placed.", "The remaining notes are on the crystal's structure and ground state.", "Without spin–orbit coupling, a narrow gap in r²SCAN+rVV10 of a compound of Sb, Te, Hg or Tl can be too wide as well as too narrow.", "With spin–orbit coupling a gap in r²SCAN+rVV10 is usually too narrow, so it needn't be nearer the real one than the gap without."], "caution": "Some of these results are doubtful; see the notes after them.", "structure": {"cell": {"a": 4.63, "c": 8.432}, "sites": [["Sr", "2a", 0, 0, 0], ["Pd", "2c", "1/3", "2/3", 0.25], ["Te", "2d", "1/3", "2/3", 0.75]], "relaxed_in": "r²SCAN+rVV10", "starting_structure": "a calculated one from the Alexandria database"}, "values": {"refractive_index_at_589_nm": null, "onset_of_direct_absorption_at_1_per_μm_eV": null}, "ground_state": {"method": "r²SCAN+rVV10", "program": "dft", "energy_above_hull_meV_per_atom": 67, "magnetic_order": "none"}, "notes_on_the_results": {"notes": ["Since the unshifted direct gap with the coupling is so narrow, none of the figures in these notes is given as a value.", "Every transition is moved up by 0.36 eV, which without the coupling would make the least direct gap 0.49 eV, as in HSE06. The coupling narrows r²SCAN's least direct gap by 0.08 eV, to 0.06 eV, which the shift makes 0.41 eV. It narrows r²SCAN's band gap by 0.08 eV, and the same change turns the 0.49 eV in HSE06 into 0.41 eV.", "Averaged over polarisations, absorption reaches 1 per μm (10⁴ cm⁻¹) at 0.41 eV, which is at the band gap of 0.41 eV, and 10 per μm at 2.15 eV. At 589 nm (2.10 eV) it is 9.8 per μm.", "Some polarisation reaches 1 per μm at 0.41 eV, and at 2.37 eV all of them do, a spread of 1.96 eV. By axis, it is first reached at 0.41 eV across c and 2.37 eV along c.", "Up to 7 eV, the mean ε₂, smoothed by 0.1 eV, has peaks of 15 at 2.8 eV and 6.0 at 5.8 eV.", "With the ions held, the mean permittivity is 14.41 in the static limit, for a long-wave index of 3.80 and a birefringence of 1.334. At 589 nm the mean refractive index is 3.60 (3.68 across c and 3.45 along c), with a birefringence of 0.237. That photon's energy lies above the direct gap, so the index there is the real part of a complex one, and can change fast with the wavelength. The mean index rises by 0.9169 from 656 to 486 nm, for an Abbe number of 2.8, which doesn't count, since the crystal absorbs at or near those wavelengths.", "Sunlight (AM1.5G) offers 66.9 mA/cm² above the band gap of 0.41 eV, of which a film 500 nm thick on a mirror, with no reflection at its front, absorbs 66.1. With only the radiative loss of a perfect absorber with that gap, the film's efficiency would be 10.2%.", "Without the coupling, by the same functional and shift, absorption would reach 1 per μm at 0.49 eV, which is at its band gap of 0.49 eV; the spread between polarisations would be 1.92 eV; at 589 nm the absorption would be 9.8 per μm and the index 3.59; the film's efficiency would be 14.1%.", "The shift exceeds the unshifted direct gap with the coupling, so the strength of the absorption near the edge is uncertain. With the coupling the unshifted direct gap is under 0.15 eV. In this sum one k-point at so narrow a gap stands for its whole cell of the mesh, or is missed, so the absorption near the edge and the permittivity can be out several times over."], "on_the_method": {"known_error": "Our tests don't cover a spectrum that fails its checks."}}, "run_times": {"this_property": ["r²SCAN single point, 2 runs (6 atoms): 3 s (75 k-points) and 7 s (320 k-points) on 4 vCPUs (AMD EPYC).", "r²SCAN single point with band energies, 2 runs (6 atoms, 196 k-points): 4 s (bands at 3 k-points) and 14 s (bands at 90 k-points) on 4 vCPUs (AMD EPYC).", "HSE06 single point with band energies, 2 runs (6 atoms, 144 k-points): 12 s (bands at 1 k-point) and 27 s (bands at 3 k-points) on 16 vCPUs (AMD EPYC).", "HSE06 single point (6 atoms, 144 k-points): 13 s on 16 vCPUs (Intel Xeon).", "r²SCAN+SOC single point with band energies (6 atoms, 144 k-points, with a search for the band edges over many further k-points): 8 s on 16 vCPUs (AMD EPYC).", "r²SCAN+SOC ground state and band symmetries (6 atoms, 144 k-points): 19 s on 16 vCPUs (AMD EPYC).", "r²SCAN+SOC single point with independent-particle optics (6 atoms, 405 k-points, 25,920-point k-mesh for the optics, 186 bands): 9.8 min on 16 vCPUs (AMD EPYC).", "r²SCAN single point with independent-particle optics (6 atoms, 405 k-points, 25,920-point k-mesh for the optics, 93 bands): 70 s on 16 vCPUs (AMD EPYC).", "r²SCAN single point with independent-particle optics (6 atoms, 320 k-points, 93 bands, k·p interpolation between the k-points): 47 s on 4 vCPUs (AMD EPYC).", "Together these used 3.4 vCPU-hours."]}}